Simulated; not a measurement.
{"formula": "K3Mn2GeCl9", "space_group": "P-3m1", "property": "magnetocrystalline anisotropy and orbital moments", "method": {"name": "r²SCAN with spin–orbit coupling, in the projected form, by second variation", "program": "dft", "known_error": "On insulators with first-row d³ or high-spin d⁵ ions in our tests, it missed the measured anisotropy by up to 0.35 meV per magnetic atom. On eight of those in the DFT code, second variation missed by up to 0.13 meV, which was half of that crystal's measured value, and gave the wrong sign for one with a tiny anisotropy. r²SCAN has no unique form for spins that can tilt. On 60 random magnets with small cells, in the DFT code but with older PAW data and coarser k-meshes, the spin–orbit part in its multicollinear form, which we trust less, differed from the projected form's by a median of 21%, and had the other sign for 6. In the projected form, second variation came within 10% of self-consistent runs for 56 of the 58 of those that had both."}, "notes": ["In the calculated order, spins are opposed in all of the Mn–Mn pairs at 5.00 Å and in none at 7.15 Å. The real crystal's pattern can be another.", "Spin–orbit coupling is added to the collinear state by second variation. In r²SCAN the spin moments within atomic spheres are Mn ±4.37 μB. This calculation leaves out the U, so its moments and gap differ from the ground state's. Without spin–orbit coupling, and on a rough k-mesh, the gap is about 3.0 eV.", "The anisotropy is for 0 K, and includes the dipolar energy. We haven't tested the orbital moments against measurements.", "The remaining notes are on the crystal's structure and ground state.", "In our tests on five chlorides and bromides, the gap in r²SCAN with a U was up to 1.5 eV too narrow.", "r²SCAN+U+rVV10 can choose the wrong magnetic order, or give one to a crystal that really has none."], "caution": "Some of these results are doubtful; see the notes after them.", "structure": {"cell": {"a": 7.15, "c": 8.77}, "sites": [["K", "1a", 0, 0, 0], ["K", "2d", "1/3", "2/3", 0.3334], ["Mn", "2d", "1/3", "2/3", 0.8393], ["Ge", "1b", 0, 0, 0.5], ["Cl", "3e", 0.5, 0, 0], ["Cl", "6i", 0.1701, 0.8299, 0.6725]], "relaxed_in": "r²SCAN+U+rVV10 (U = 1.7 eV on Mn)", "starting_structure": "a calculated one from the Alexandria database"}, "values": {"anisotropy_constant_MJ_per_m3": -0.0076, "anisotropy_energy_meV_per_magnetic_atom": -0.0092, "easy_plane_at_right_angles_to": "c", "direction_is_clear_of_the_known_error": false, "orbital_moments_μB": {"spins along c": {"Mn": 0.005}, "spins along a": {"Mn": 0.005}}}, "ground_state": {"method": "r²SCAN+U+rVV10", "program": "dft", "energy_above_hull_meV_per_atom": 53, "magnetic_order": "antiferromagnetic"}, "notes_on_the_results": {"notes": ["The spins come out lying in the plane at right angles to c. Along c they cost 0.0092 meV per magnetic atom more, so K = −0.0076 MJ/m³. K is less than semilocal functionals usually miss by in an insulator, so which direction is easier isn't settled.", "In meV per magnetic atom, the energy along a less that along c is made of +0.0011 from spin–orbit coupling in second variation and −0.0103 from the dipolar fields between the atoms (without a sample's shape). Half the change in each element's spin–orbit energy is K +0.0000, Mn +0.0006, Ge +0.0002, Cl +0.0004. That splits what two elements cause together equally between them, and would add up to the first part if second order were exact.", "Orbital moments are means over a site's atoms, projected on orthogonalised (Löwdin) atomic orbitals, in second variation, and positive where parallel to the atom's spin.", "The dipolar part is summed over the spin density of the run without spin–orbit coupling. It leaves out each atom's field on itself, taking an atom to be all the points that lie nearest to it. With touching spheres as the atoms, it would be −0.0102 meV per magnetic atom, in place of −0.0103.", "In its projected form, r²SCAN sees the spin density only along the direction that is being tested, so a tilt of the spins away from that direction has no exchange field.", "The finest k-mesh has 288 points, with a smearing of 0.05 eV. The directions are compared by their free energies at that smearing. The PAW data and the cutoff, of 528 eV, are the defaults of the DFT code."]}, "run_times": {"this_property": ["r²SCAN single point (15 atoms, 36 k-points, spin-polarised): 13 s on 4 vCPUs (Intel Xeon).", "NumPy and SciPy, dipolar sum over the spin density: 11 s on 4 vCPUs (Intel Xeon).", "r²SCAN single point with force-theorem magnetic anisotropy, continued from the converged state, 2 runs (15 atoms, 36 k-points, spin-polarised): 37 s and 88 s (288-point k-mesh for the non-self-consistent bands) on 4 vCPUs (Intel Xeon).", "Together these used 9.9 vCPU-minutes."]}}